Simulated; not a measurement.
{"material": "amorphous SiO₂/largely crystalline HfO₂ with an oxide layer of 50% In and 50% Sn", "family": "dipole layers between amorphous silica and largely crystalline hafnia", "design": {"dopant": "Sn", "codopant": "In", "share": 50}, "added_cations_1e14_per_cm2": {"In": 3.63, "Sn": 3.63}, "method": "Learned potentials made this structure. NEP89 quenched the two films, and PET-MAD relaxed them, and then, with every mass set to 25 u, melted the middle of the stack at 5000 K, held it at 3200 K for 4.5 ps, cooled it to 1400 K in 9 ps and then to 100 K, and relaxed it. r²SCAN at 500 eV (PAW, Γ point, dipole correction) then relaxed it for up to 12 steps, towards 0.12 eV/Å. Atoms tagged 0 stayed where the potentials put them, and those tagged 2 moved as one body. The undoped stacks' and crystalline oxides' values were calculated beforehand in the DFT code, with the same PAW files. A threshold shift is the vacuum step of a blank, which is the same stack with a layer of HfO₂, less this stack's.", "check_against_measurements": "This method missed its check: for six elements, differences between mean shifts were 0.32 V off, where 0.25 was allowed and predicting no change gives 0.44. That supports a large change's direction, and not its size. The other quantities are unchecked. No measured shift was compared for In. No measured shift was compared for Sn.", "limits": "There is no silicon channel, gate metal or fixed charge, and the layer was put at the interface by hand. The potentials have no explicit long-range electrostatics. PET-MAD's energies favour large dipoles more than r²SCAN's do, so it probably exaggerates differences between layers. The slab's free faces can set its gap. The melt's height is fixed by an assumed volume for each oxide, which the added thickness mostly repeats.", "note": "This is one small glass. Its step scatters from glass to glass by 0.6 to 1.2 V, depending on the layer, so only the mean of many is a prediction. A state's shares are as the DFT code divides it among the atoms, and another division would give other shares.", "zero_of_the_shifts": "The blank only adds HfO₂ to HfO₂, which should shift nothing, yet its vacuum step lies 0.26 ± 0.05 V from that of the stack with no layer, for an unknown cause. So the zero of these shifts is unsure by about that much, and those from the blank were mostly more negative than the measured ones. This layer's mean shift is negative from the blank and positive from the stack with no layer, so the calculation doesn't show which way it moves a threshold.", "threshold_shift_of_all_cells_V": {"mean": -0.106, "standard_error": 0.069, "cells": 125, "mean_from_the_stack_with_no_layer": 0.149}, "r2SCAN": {"vacuum_step_hafnia_less_silica_eV": -0.863, "slab_gap_eV": 2.403, "highest_filled_state_shares": {"Si": 0.0, "O": 0.96, "Hf": 0.04, "Sn": 0.0, "In": 0.0}, "lowest_empty_state_shares": {"Si": 0.02, "O": 0.57, "Hf": 0.04, "Sn": 0.23, "In": 0.14}, "threshold_shift_V": -0.404, "largest_force_left_eV_per_angstrom": 0.158, "dopants": {"In": {"effective_coordination_number": 5.0, "oxygen_bond_angstrom": 2.133, "share_of_its_oxygens_on_Si": 0.16, "share_of_its_oxygens_on_Hf": 0.84}, "Sn": {"effective_coordination_number": 4.81, "oxygen_bond_angstrom": 2.035, "share_of_its_oxygens_on_Si": 0.16, "share_of_its_oxygens_on_Hf": 0.79}}, "Si_O_Si_bridges": 45, "oxygens_on_one_Si": 6, "O_O_bonds": 0}, "structure_from_the_learned_potentials": {"cell_angstrom": [10.5, 10.5, 29.0], "elements": "Si O Si O O O O O O Si O O Si O O O Si O O O Si O O O Si O O O O O Si O Si Si Si Si Si Si O O O O O Si Si O O O Si O O Si O Si Si O O Si O Si O O O O Si O O O O O Si O O O O Hf O O O O Hf O O Hf O Hf Hf O O O O O Hf O Hf O Hf O Hf Hf Hf O Hf O Hf O Hf O Hf O O Hf O O Hf O Hf O O O O O O Hf Hf Hf Hf O O O O Hf O O O O O O O O O Hf O O Sn O In O O O O In In Sn Sn O O O O Sn O O In O O O", "tags": "1101011001111011100000001111101011110001110010010010100110011011100100011222211212221212111121121112121222112221121122111211122112222222111122121111111111111111111111", "positions_angstrom": [[0.701, 7.365, 12.396], [6.569, 3.188, 12.359], [9.562, 9.841, 6.425], [8.058, 8.573, 12.872], [8.583, 8.67, 5.817], [7.732, 6.103, 13.463], [10.486, 0.584, 10.474], [3.155, 3.699, 7.98], [9.185, 4.072, 5.72], [3.586, 6.102, 11.374], [2.513, 0.469, 9.654], [7.892, 2.162, 10.379], [7.437, 8.268, 9.736], [2.905, 9.26, 7.713], [3.494, 8.587, 10.042], [5.733, 3.469, 9.85], [2.43, 9.423, 9.214], [1.441, 1.63, 7.416], [7.373, 2.01, 5.9], [2.531, 6.176, 7.43], [7.741, 3.559, 6.351], [5.068, 5.57, 7.71], [2.299, 7.861, 5.49], [6.284, 1.317, 8.171], [1.425, 1.344, 10.485], [1.346, 2.791, 9.737], [0.459, 8.885, 11.842], [4.348, 4.734, 11.911], [6.573, 10.128, 14.628], [8.574, 0.166, 7.442], [7.865, 9.99, 13.625], [7.752, 3.458, 8.007], [4.68, 8.803, 11.101], [6.906, 2.582, 9.115], [5.239, 3.45, 11.429], [3.566, 1.022, 12.418], [7.122, 0.737, 6.915], [2.515, 6.272, 5.813], [0.587, 4.054, 7.436], [1.997, 1.287, 11.998], [2.44, 1.301, 17.954], [3.438, 5.74, 9.796], [2.121, 0.061, 5.512], [1.067, 1.28, 5.847], [8.262, 7.023, 12.28], [4.037, 5.784, 5.336], [10.129, 0.573, 5.513], [0.928, 8.861, 9.403], [3.575, 5.255, 8.264], [0.416, 9.106, 6.937], [0.646, 7.523, 14.008], [7.108, 8.424, 6.516], [7.556, 6.996, 10.775], [5.492, 5.781, 6.15], [1.964, 9.177, 6.387], [8.826, 9.097, 10.016], [9.198, 10.304, 14.549], [1.657, 3.068, 8.152], [7.347, 8.009, 8.076], [7.84, 2.193, 12.033], [6.094, 9.045, 10.305], [6.373, 9.893, 6.357], [4.611, 7.322, 11.811], [9.828, 6.612, 11.945], [10.339, 9.462, 10.444], [0.985, 2.749, 5.138], [1.237, 5.369, 5.264], [4.384, 2.096, 11.54], [6.233, 7.219, 5.884], [6.572, 4.59, 5.824], [0.334, 4.105, 5.835], [7.626, 0.657, 12.525], [1.47, 10.158, 15.529], [2.357, 8.131, 22.042], [0.594, 3.198, 23.857], [4.106, 7.017, 22.328], [5.851, 5.611, 21.843], [0.656, 1.445, 20.103], [0.45, 7.493, 16.534], [7.61, 0.391, 23.794], [5.946, 0.237, 19.602], [4.102, 3.202, 23.855], [0.6, 0.389, 23.799], [4.1, 1.766, 22.33], [5.69, 5.233, 15.033], [0.606, 7.015, 22.335], [9.147, 5.442, 19.791], [7.598, 3.2, 23.853], [7.394, 4.216, 19.808], [0.614, 6.388, 20.156], [7.703, 9.49, 19.787], [2.424, 4.883, 15.392], [9.348, 4.35, 23.43], [4.349, 0.019, 16.156], [5.785, 5.442, 19.727], [2.344, 0.354, 21.845], [9.386, 0.185, 19.657], [2.285, 9.142, 18.229], [7.84, 2.946, 18.24], [2.348, 4.349, 23.43], [2.345, 0.074, 19.682], [5.85, 2.882, 22.035], [0.642, 7.863, 18.57], [4.098, 5.641, 23.796], [0.596, 1.764, 22.328], [4.112, 8.45, 23.857], [7.605, 8.026, 18.376], [4.167, 7.43, 16.39], [5.851, 4.351, 23.424], [7.605, 8.45, 23.854], [5.856, 8.134, 22.033], [4.01, 8.003, 18.463], [2.117, 3.798, 18.653], [9.349, 5.61, 21.849], [2.556, 5.354, 19.796], [4.219, 4.145, 20.235], [9.359, 9.602, 23.426], [9.359, 8.132, 22.041], [4.071, 6.785, 20.203], [9.49, 4.722, 15.218], [0.63, 2.331, 15.872], [0.61, 8.447, 23.862], [7.436, 7.578, 16.223], [2.698, 1.112, 15.77], [7.532, 5.692, 15.471], [7.601, 1.766, 22.324], [5.859, 9.599, 23.425], [7.554, 6.763, 20.218], [7.448, 4.602, 17.175], [5.853, 0.358, 21.843], [7.597, 5.643, 23.802], [7.606, 7.017, 22.329], [4.102, 0.391, 23.798], [2.347, 2.878, 22.045], [9.354, 0.357, 21.838], [2.342, 5.606, 21.847], [7.747, 2.275, 15.923], [9.572, 9.31, 17.726], [4.074, 1.476, 20.073], [4.223, 9.522, 19.826], [0.6, 5.639, 23.807], [2.357, 9.6, 23.43], [7.639, 1.505, 20.142], [9.348, 2.884, 22.036], [3.972, 2.85, 18.507], [6.053, 9.471, 17.893], [0.611, 2.499, 18.083], [9.709, 3.93, 18.666], [3.6, 1.355, 13.982], [4.579, 4.824, 18.01], [9.262, 1.449, 18.084], [0.729, 5.892, 15.278], [5.619, 8.789, 15.852], [9.431, 2.703, 14.91], [10.323, 9.2, 15.76], [0.503, 9.374, 19.967], [9.287, 6.834, 18.396], [2.075, 6.535, 11.944], [5.871, 6.999, 18.422], [4.129, 5.344, 16.148], [5.938, 1.88, 18.174], [4.095, 2.772, 16.39], [5.808, 1.506, 15.908], [2.381, 6.669, 18.297], [9.111, 2.71, 12.941], [4.24, 10.04, 12.082]]}, "structure_after_r2SCAN": {"cell_angstrom": [10.5, 10.5, 29.0], "elements": "Si O Si O O O O O O Si O O Si O O O Si O O O Si O O O Si O O O O O Si O Si Si Si Si Si Si O O O O O Si Si O O O Si O O Si O Si Si O O Si O Si O O O O Si O O O O O Si O O O O Hf O O O O Hf O O Hf O Hf Hf O O O O O Hf O Hf O Hf O Hf Hf Hf O Hf O Hf O Hf O Hf O O Hf O O Hf O Hf O O O O O O Hf Hf Hf Hf O O O O Hf O O O O O O O O O Hf O O Sn O In O O O O In In Sn Sn O O O O Sn O O In O O O", "tags": "1101011001111011100000001111101011110001110010010010100110011011100100011222211212221212111121121112121222112221121122111211122112222222111122121111111111111111111111", "positions_angstrom": [[0.665, 7.103, 12.179], [6.596, 2.826, 12.298], [9.562, 9.841, 6.425], [8.171, 8.196, 12.674], [8.583, 8.67, 5.817], [7.883, 5.653, 13.167], [10.523, 0.457, 10.502], [3.155, 3.699, 7.98], [9.185, 4.072, 5.72], [3.634, 5.934, 11.388], [2.529, 0.354, 9.69], [7.952, 2.013, 10.242], [7.467, 8.143, 9.707], [2.905, 9.26, 7.713], [3.524, 8.417, 9.966], [5.83, 3.474, 9.853], [2.45, 9.319, 9.217], [1.441, 1.63, 7.416], [7.373, 2.01, 5.9], [2.531, 6.176, 7.43], [7.741, 3.559, 6.351], [5.068, 5.57, 7.71], [2.299, 7.861, 5.49], [6.284, 1.317, 8.171], [1.444, 1.258, 10.49], [1.363, 2.706, 9.735], [0.481, 8.683, 11.798], [4.419, 4.578, 11.912], [6.66, 9.737, 14.282], [8.574, 0.166, 7.442], [7.98, 9.65, 13.334], [7.752, 3.458, 8.007], [4.7, 8.635, 11.035], [6.934, 2.554, 9.082], [5.301, 3.294, 11.392], [3.66, 0.896, 12.25], [7.122, 0.737, 6.915], [2.515, 6.272, 5.813], [0.587, 4.054, 7.436], [2.057, 1.2, 12.0], [2.576, 0.656, 17.476], [3.46, 5.638, 9.811], [2.121, 0.061, 5.512], [1.067, 1.28, 5.847], [8.336, 6.662, 12.028], [4.037, 5.784, 5.336], [10.129, 0.573, 5.513], [0.95, 8.752, 9.377], [3.575, 5.255, 8.264], [0.416, 9.106, 6.937], [0.304, 7.087, 13.764], [7.108, 8.424, 6.516], [7.553, 6.756, 10.573], [5.492, 5.781, 6.15], [1.964, 9.177, 6.387], [8.856, 8.959, 10.014], [9.303, 9.998, 14.271], [1.657, 3.068, 8.152], [7.347, 8.009, 8.076], [7.891, 1.893, 11.868], [6.134, 8.886, 10.312], [6.373, 9.893, 6.357], [4.627, 7.184, 11.801], [9.887, 6.352, 11.517], [10.365, 9.335, 10.426], [0.985, 2.749, 5.138], [1.237, 5.369, 5.264], [4.383, 1.976, 11.305], [6.233, 7.219, 5.884], [6.572, 4.59, 5.824], [0.334, 4.105, 5.835], [7.718, 0.316, 12.241], [1.601, 9.604, 14.862], [2.561, 7.435, 21.488], [0.798, 2.502, 23.303], [4.31, 6.322, 21.775], [6.056, 4.915, 21.289], [0.82, 0.786, 19.572], [0.768, 6.993, 16.1], [7.814, -0.305, 23.24], [6.136, -0.43, 19.04], [4.306, 2.506, 23.302], [0.805, -0.307, 23.246], [4.304, 1.071, 21.777], [5.851, 4.412, 14.667], [0.81, 6.319, 21.782], [9.334, 4.796, 19.24], [7.802, 2.505, 23.299], [7.655, 3.524, 19.487], [0.793, 5.714, 19.631], [7.904, 8.828, 19.349], [2.528, 4.5, 14.652], [9.552, 3.654, 22.876], [4.445, -0.556, 15.766], [6.073, 4.815, 19.05], [2.548, -0.342, 21.292], [9.562, -0.481, 19.117], [2.435, 8.498, 17.713], [7.952, 2.297, 17.88], [2.552, 3.654, 22.877], [2.546, -0.604, 19.159], [6.054, 2.186, 21.482], [0.795, 7.23, 18.108], [4.303, 4.946, 23.243], [0.8, 1.068, 21.774], [4.316, 7.754, 23.303], [7.835, 7.444, 17.861], [4.357, 6.812, 15.837], [6.055, 3.656, 22.871], [7.81, 7.754, 23.301], [6.061, 7.438, 21.48], [4.089, 7.254, 17.888], [2.255, 3.103, 18.276], [9.553, 4.914, 21.296], [2.79, 4.715, 19.256], [4.529, 3.471, 19.67], [9.563, 8.907, 22.872], [9.564, 7.436, 21.488], [4.27, 6.114, 19.657], [9.553, 4.108, 14.993], [0.821, 1.772, 15.469], [0.815, 7.751, 23.309], [7.582, 6.959, 15.734], [2.786, 0.519, 15.403], [7.624, 5.038, 15.156], [7.805, 1.07, 21.77], [6.063, 8.904, 22.872], [7.763, 6.102, 19.636], [7.304, 4.218, 17.132], [6.058, -0.338, 21.289], [7.801, 4.947, 23.249], [7.81, 6.322, 21.776], [4.307, -0.305, 23.245], [2.551, 2.182, 21.491], [9.559, -0.339, 21.285], [2.546, 4.91, 21.293], [7.767, 1.964, 15.569], [9.738, 8.713, 17.233], [4.237, 0.787, 19.562], [4.453, 8.855, 19.145], [0.804, 4.943, 23.254], [2.562, 8.904, 22.877], [7.828, 0.862, 19.567], [9.552, 2.189, 21.483], [4.138, 2.234, 18.088], [6.537, 9.064, 17.284], [0.746, 1.869, 17.664], [9.814, 3.322, 18.02], [3.918, 1.165, 13.805], [4.477, 4.455, 17.563], [9.399, 0.829, 17.544], [0.745, 5.327, 14.953], [5.79, 8.266, 15.452], [9.55, 2.046, 14.655], [10.486, 8.624, 15.263], [0.679, 8.738, 19.479], [9.49, 6.193, 17.818], [2.11, 6.345, 11.925], [6.038, 6.578, 17.941], [4.191, 4.676, 15.618], [6.042, 1.306, 17.687], [4.156, 2.324, 16.041], [5.839, 1.032, 15.408], [2.455, 6.011, 17.765], [9.199, 2.342, 12.728], [4.254, 9.9, 11.944]]}, "run_times": ["melt and quench of 2 cells with the learned potential PET-MAD, 64 runs (166 atoms): 2,500 to 6,075 s each on 4 vCPUs (AMD EPYC, Intel Xeon).", "r²SCAN relaxation, 127 runs (166 atoms): 131 to 1,155 s each on 16 vCPUs (AMD EPYC, Intel Xeon).", "HSE06 single point, 4 runs (166 atoms): 437 to 1,219 s each on 16 vCPUs (AMD EPYC, Intel Xeon)."]}